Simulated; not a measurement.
{"title": "Selective deposition: the packing of a layer of aniline on bare W(110)", "series": [{"series": "Selective deposition: a layer of aniline on each surface", "what_changes": "the surface"}, {"series": "Selective deposition: a layer of each inhibitor on bare W(110)", "what_changes": "the inhibitor"}], "layer": "a layer of C₆H₆N from aniline, held by N–W and C–W bonds", "equation": "aniline → C₆H₆N* + ½ H₂", "notation": "A star marks what is bound to the surface.", "method": {"slab": "The slab was cut from the bulk crystal, with 4 atomic layers. The lowest 2 are held at the bulk's places. Its pattern was then repeated in a wider cell. For this record DFT relaxed all but the 42 held atoms of the slab's 84 (W₈₄), in a periodic cell of 12.94 by 12.94 Å at 118° (1.48 nm²) that is 25 Å high.", "dft": "Plane-wave PAW DFT, with a cutoff of 510 eV (around which the plane waves fade out), a 2×2 mesh of k-points shifted from Γ by 0.5 and 0.5 of a step, Gaussian smearing of 0.2 eV and a dipole correction. Each gas is one molecule in a box, at the same cutoff. Structures were converged on r²SCAN+rVV10's own forces, nearly always to 0.04 eV/Å, and to 0.1 unless a doubt says otherwise, by our optimiser, in which a learned potential only chooses the next point. Each energy is then a single point with a search for lower electronic states, magnetic ones included. The values in optB88-vdW, rev-vdW-DF2 and RPBE are such single points on r²SCAN+rVV10's structures, and not those methods' own minima or saddles. RPBE has no dispersion term, so can put a state that dispersion binds, as it does a large adsorbed molecule, far too high.", "form": "Its form is the product of a first reaction on the clean face: scission of its N–H bond. Our rule on r²SCAN+rVV10's rates picked it as the likeliest to last, of the forms that were calculated. The hydrogen that it leaves on the face is taken to go as H₂, with no barrier calculated. The fragment may well go on to lose more, which this layer leaves out.", "search": "Molecules were added one at a time, from 990 starts in all, which the potential PET-MAD (PET-MAD-S 1.6, learned from r²SCAN without spin), with D3(BJ) added, relaxed and ranked. The molecules could change their sites, and evenly spaced starts were tried too. The best were also annealed from 450 K with a second learned potential. At each listed coverage DFT took a few steps from the best few of each search, and relaxed the lowest. A lower packing may exist.", "lower_forms": "In r²SCAN+rVV10, a start from the packing of an inhibitor with other tails found the cell with 2 molecules 0.17 eV lower and the cell with 4 molecules 0.30 eV lower. DFT relaxed each such form, in which molecules or protons have moved, and perhaps some of the face's own atoms and bonds. The energies below are the lowest forms', but the structures, their other properties and the run times are the first search's. The energy of taking one molecule from the full layer, or of filling its hole, doesn't use that other inhibitor's packing."}, "known_errors": ["This method's transition states missed our check against measurements: r²SCAN+rVV10 put 18 of 19, mostly of small molecules on silicon and metals, lower against the gas than experiments do, and was off by 0.38 eV on average (76% of their mean size, or 3.7 decades in a rate at 250 °C), and rev-vdW-DF2 by 0.30 eV (59%). A second check judged r²SCAN+rVV10's mean errors by pass marks that we fixed beforehand. Its measurements are mostly of small molecules, and its desorptions mostly of weakly bound ones, near 200 K. The 55 free-energy barriers to desorption from metals were 22% off, mostly too high, which passes, but is no better than guessing one value for all (rev-vdW-DF2 was 30% off, mostly too low, and misses). Without Au and Ag r²SCAN+rVV10's error is 32%, which would miss. The 31 on bare oxides and graphite were 18% off, which passes (rev-vdW-DF2 was 29% off, and misses). The 20 prefactors of desorption were 1.5 decades off, mostly too high, which only just passes, but is no better than guessing one value for all. The 16 free-energy barriers to a first reaction on metals were 26% off, mostly too low, which misses (rev-vdW-DF2 was 26% off, mostly too low, and misses). The 14 free-energy barriers to a layer's decomposition on metals were 51% off, mostly too high, which misses, and is no better than guessing one value for all (rev-vdW-DF2 was 50% off, and misses). The worst was four times too high, in a perfect layer that left its fragments no free site, and 3 more layers gave no value. The 10 chances that a precursor reacts at a collision were 4.2 decades off, too high in 8, which misses, and is no better than guessing one value for all (rev-vdW-DF2 was 4.0 decades off, too high in 8, and misses). About half of those references are our estimates from the dose that saturates a face, whereas the calculation is for its best site. The 12 chances that H₂ or CH₄ reacts at a collision with a metal were 1.6 decades off, too high in 12, which passes (rev-vdW-DF2 was 1.0 decades off, too high in 10, and passes). The 43 full layers' densities were 27% off, which misses. On metals the outcome was right for 42 of 43 molecules that react on heating, and 18 of 27 that leave whole, which misses. Another 5 of its slowest cases hadn't ended. No rate was checked for a precursor of Mo, Ru or Hf, on a native oxide, or for any precursor on a layer.", "Of 30 random early layers that were searched again, twice as hard and from another seed, 28 (nine on conductors) were compared in r²SCAN+rVV10, as the other two had since been given another form. The full layer's count changed in 10 (36%), by one molecule in seven and by two in three, so its density is rough. At the same coverage the mean energy of adding moved by 0.05 eV on average (4% of its mean size), either way. The first molecule's moved by over 0.1 eV in five, and by 0.69 eV (32%) at most.", "Every molecule takes one form, that of the first on the clean face, and counts only if it lies about as close to the face as that. Later reactions, such as further bonds to the face or cross-links, are left out, as are the barriers to adding each molecule. The cell holds a whole number of molecules, so the density comes in steps of 0.67 per nm². A real layer has disorder and gaps that so small a cell can't show.", "Energies are electronic ones, extrapolated to no smearing, with no zero-point, thermal or entropy terms and no spin–orbit coupling. They hold for this slab and coverage, and the slab's size wasn't varied for this case.", "These are calculated steps on ideal slabs, and no forecast of whether or where a film grows, even where the methods agree. A rule that we built on such steps called 22 of 50 published cases of selective deposition rightly (44%), where always saying “no selectivity” gets 25."], "coverages": {"about": "An energy of adding is the equation's, for each molecule that was added since the row before, and is negative where that is favourable. Heights are those of each molecule's top atom above the clean face's four highest heavy atoms. The hidden share and the widest opening (a circle's diameter) are of the molecules' van der Waals spheres, seen from straight above. The spacing is the mean distance to the nearest molecule's foot. Charges are Bader's, for each molecule's largest fragment. All but the energies are r²SCAN+rVV10's.", "in_order": [{"molecules": 0, "per_nm2": 0.0, "dipole_e_Å": 0.07, "work_function_eV": 4.96}, {"molecules": 1, "per_nm2": 0.7, "energy_of_adding_eV": {"r²SCAN+rVV10": -3.16, "rev-vdW-DF2": -2.84, "optB88-vdW": -2.62, "RPBE": -0.99}, "bonds_to_the_face": {"N–W": {"for_each_molecule": 2.0, "mean_Å": 2.22}, "C–W": {"for_each_molecule": 8.0, "mean_Å": 2.41}}, "heights_Å": [2.8], "spacing_Å": 12.9, "hidden_share": 0.26, "widest_opening_Å": 8.1, "charge_e": -1.53, "dipole_e_Å": 0.69, "work_function_eV": 4.2}, {"molecules": 2, "per_nm2": 1.3, "bonds_to_the_face": {"N–W": {"for_each_molecule": 2.0, "mean_Å": 2.22}, "C–W": {"for_each_molecule": 8.0, "mean_Å": 2.39}}, "heights_Å": [2.9, 2.9], "spacing_Å": 6.9, "hidden_share": 0.51, "widest_opening_Å": 6.5, "charge_e": -1.61, "dipole_e_Å": 1.12, "work_function_eV": 3.68}, {"molecules": 3, "per_nm2": 2.0, "bonds_to_the_face": {"N–W": {"for_each_molecule": 2.0, "mean_Å": 2.23}, "C–W": {"for_each_molecule": 8.0, "mean_Å": 2.39}}, "heights_Å": [2.9, 2.9, 3.0], "spacing_Å": 6.4, "hidden_share": 0.75, "widest_opening_Å": 2.5, "charge_e": -1.71, "dipole_e_Å": 1.4, "work_function_eV": 3.34}, {"molecules": 4, "per_nm2": 2.7, "is": "the full layer", "bonds_to_the_face": {"N–W": {"for_each_molecule": 2.0, "mean_Å": 2.21}, "C–W": {"for_each_molecule": 6.0, "mean_Å": 2.4}}, "heights_Å": [2.8, 2.8, 2.9, 5.6], "spacing_Å": 5.5, "hidden_share": 0.9, "widest_opening_Å": 1.9, "charge_e": -1.49, "dipole_e_Å": 1.58, "work_function_eV": 3.13}, {"molecules": 5, "per_nm2": 3.4, "is": "one more than the full layer", "bonds_to_the_face": {"N–W": {"for_each_molecule": 1.8, "mean_Å": 2.21}, "C–W": {"for_each_molecule": 5.4, "mean_Å": 2.4}}, "heights_Å": [2.8, 3.0, 3.0, 6.4, 6.4], "spacing_Å": 4.6, "hidden_share": 0.96, "widest_opening_Å": 1.1, "charge_e": -1.27, "dipole_e_Å": 1.57, "work_function_eV": 3.13}]}, "full_layer": {"criterion": "By our own criterion the layer is full once further molecules would each gain over 2.0 eV less than the first, on average. That is, roughly and within bounds of our own, how much more weakly a molecule could bind and still be taken up and stay at 200 °C.", "molecules": 4, "per_nm2": 2.7, "count_by_each_method_among_the_listed_coverages": {"r²SCAN+rVV10": 4, "rev-vdW-DF2": 4, "optB88-vdW": 4, "RPBE": 5}}, "values": [{"quantity": "the energy of adding the first molecule", "eV": {"r²SCAN+rVV10": -3.16, "rev-vdW-DF2": -2.84, "optB88-vdW": -2.62, "RPBE": -0.99}, "agreement": "The slab's 3 methods with dispersion agree on the sign, and span 0.54 eV, or 17% of r²SCAN+rVV10's value. RPBE, without dispersion, has the same sign as r²SCAN+rVV10."}, {"quantity": "the mean energy of adding a molecule, up to the full layer", "eV": {"r²SCAN+rVV10": -2.73, "rev-vdW-DF2": -2.42, "optB88-vdW": -2.23, "RPBE": -0.42}, "agreement": "The slab's 3 methods with dispersion agree on the sign, and span 0.50 eV, or 18% of r²SCAN+rVV10's value. RPBE, without dispersion, has the same sign as r²SCAN+rVV10."}], "notes": ["On a 3×3 mesh of k-points, r²SCAN+rVV10 moves the first molecule's energy by -0.09 eV (3%).", "On a 3×3 mesh of k-points, r²SCAN+rVV10 moves the full layer's mean energy by -0.01 eV (0%)."], "structure": {"about": "The full layer as r²SCAN+rVV10 relaxed it, in Å, without the hydrogens on carbon. The vacuum lies along +z.", "cell_in_the_plane": [[12.94, 0.0], [-5.99, 11.47]], "molecules": ["N 0.99 3.12 14.46; C 1.00 1.72 14.69; C -0.23 1.06 15.02; C -0.27 -0.34 15.08; C 0.89 -1.09 14.63; C 2.24 -0.42 14.59; C 2.29 1.04 14.82; H 0.59 3.67 15.22", "N -2.98 5.70 14.46; C -2.00 5.40 15.44; C -0.87 6.20 15.64; C 0.07 5.88 16.62; C -0.10 4.75 17.42; C -1.23 3.96 17.24; C -2.17 4.28 16.27; H -3.88 5.46 14.87", "N 6.30 2.15 14.36; C 6.64 0.76 14.55; C 5.63 -0.26 14.84; C 6.08 -1.65 14.76; C 7.51 -2.00 14.86; C 8.46 -0.93 14.68; C 8.06 0.48 14.74; H 6.05 2.64 15.22", "N 2.67 5.56 14.41; C 4.05 5.98 14.58; C 5.00 4.91 14.82; C 6.41 5.27 14.85; C 6.84 6.63 14.88; C 5.81 7.69 14.82; C 4.40 7.36 14.88; H 2.13 5.50 15.28"], "atoms_of_the_face_that_they_are_bonded_to": "W 2.28 3.90 12.86; W 2.07 6.57 12.66; W -0.69 10.93 12.70; W 5.03 2.16 12.65; W 4.85 4.87 12.63; W 4.62 7.63 12.72; W 1.92 9.24 12.68; W 7.85 0.53 12.58; W 7.51 3.28 12.71; W 7.30 5.99 12.66; W 9.99 4.37 12.67; W -3.04 7.11 12.72; W 7.10 8.73 12.70; W -0.15 0.01 12.83; W -0.18 2.77 12.68; W -3.28 9.80 12.64; W 2.63 1.07 12.70"}, "run_times": ["search for a layer's packing with the learned potential PET-MAD and D3(BJ), 9 runs (97 to 201 atoms): 411 to 3,006 s each on 32 vCPUs (AMD EPYC).", "r²SCAN+rVV10 relaxation, with the learned potential PET-MAD choosing the steps, 6 runs (84 to 188 atoms): 91 to 875 s each on 16 vCPUs (AMD EPYC, Intel Xeon).", "r²SCAN+rVV10 single point, with a search for lower electronic states, 15 runs (84 to 188 atoms): 737 to 2,470 s each on 16 vCPUs (AMD EPYC, Intel Xeon).", "anneals by molecular dynamics, and relaxations with a learned potential, and not DFT, 8 runs (97 to 188 atoms): 149 to 256 s each on one shared H100.", "r²SCAN+rVV10 start of a relaxation, with the learned potential PET-MAD choosing the steps, 36 runs (97 to 188 atoms): 161 to 551 s each on 16 vCPUs (AMD EPYC, Intel Xeon).", "r²SCAN+rVV10 relaxation of a molecule in the DFT code, with the learned potential PET-MAD choosing the steps, 2 runs (2 to 14 atoms): 13 to 44 s each on 8 vCPUs (AMD EPYC).", "r²SCAN+rVV10 single point of a molecule in the DFT code, with a search for lower electronic states, 2 runs (2 to 14 atoms): 14 to 64 s each on 8 vCPUs (AMD EPYC).", "search for a layer's weakest molecule with the learned potential PET-MAD and D3(BJ) (136 atoms): 61 s on 16 vCPUs (AMD EPYC).", "rev-vdW-DF2 single point, with a search for lower electronic states, 7 runs (84 to 149 atoms): 369 to 930 s each on 16 vCPUs (AMD EPYC, Intel Xeon).", "optB88-vdW single point, with a search for lower electronic states, 7 runs (84 to 149 atoms): 438 to 1,371 s each on 16 vCPUs (Intel Xeon).", "RPBE single point, with a search for lower electronic states, 7 runs (84 to 149 atoms): 394 to 1,378 s each on 16 vCPUs (AMD EPYC, Intel Xeon).", "rev-vdW-DF2 single point of a molecule in the DFT code, with a search for lower electronic states, 2 runs (2 to 14 atoms): 14 to 30 s each on 8 vCPUs (AMD EPYC).", "optB88-vdW single point of a molecule in the DFT code, with a search for lower electronic states, 2 runs (2 to 14 atoms): 14 to 28 s each on 8 vCPUs (AMD EPYC).", "RPBE single point of a molecule in the DFT code, with a search for lower electronic states, 2 runs (2 to 14 atoms): 7 to 15 s each on 8 vCPUs (AMD EPYC).", "r²SCAN+rVV10 single point, with a search for lower electronic states (136 atoms): 730 s on 32 vCPUs (AMD EPYC)."]}